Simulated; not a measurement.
{"formula": "AgPSe", "space_group": "Pnma", "property": "Seebeck coefficient against doping and temperature", "of": {"carriers": "holes"}, "method": {"name": "Boltzmann equation at a constant relaxation time, on r²SCAN's bands with spin–orbit coupling", "program": "The DFT code and BoltzTraP2 26.3.1", "known_error": "In our tests on six undoped semimetals at 300 K, it had the wrong sign in four, and missed the measured coefficients by 9 to 177 μV/K. In later tests with the DFT code on ScAs and WSi₂, whose bands overlap by over 1 eV, it had the right signs, and missed their small coefficients by up to 7 μV/K. Our only test on a doped crystal whose bands overlap by over 0.1 eV in r²SCAN was Cu₃SbSe₄, which is really a semiconductor, and there it missed measured coefficients by up to 340 μV/K. Our checks add no k-points between the lines that a note describes, so a value can occasionally be off by several times what they show, above all where many bands cross near an edge, as in a supercell."}, "notes": ["Each mass is that of one parabolic band with as many holes and the same conductivity or Seebeck coefficient. Those are of the holes alone, and count the undoped crystal's own among them.", "While one sign of carrier conducts, the coefficient depends on how the relaxation time changes with energy, and not on its length. The second set of values has scattering in proportion to the density of states, which in doped crystals missed measurements by more, nearly always falling short, and sometimes had the wrong sign. Among undoped semimetals it had the measured sign in CoSi, NbP, NbAs, TaAs and ScAs, but on r²SCAN's bands not in Fe₂VAl.", "Doping only moves the Fermi level in the static crystal's bands, which is crude at 10²¹ per cm³. Phonon drag and polarons are left out, and whether the crystal can be so doped or so heated isn't calculated.", "The remaining notes are on the crystal's structure and ground state.", "r²SCAN puts Cu's and Ag's filled d levels too high, so such a compound's gap is typically 0.6 to 1.1 eV too narrow, and can close."], "caution": "Some of these results are doubtful; see the notes after them.", "structure": {"cell": {"a": 12.416, "b": 3.653, "c": 6.034}, "sites": [["Ag", "4c", 0.1395, 0.25, 0.0974], ["P", "4c", 0.003, 0.25, 0.38], ["Se", "4c", 0.3391, 0.25, 0.274]], "relaxed_in": "r²SCAN", "starting_structure": "a calculated one from the Alexandria database"}, "values": {"net_doping_per_cm3": [1e+18, 1e+19, 1e+20, 1e+21], "seebeck_coefficient_microvolt_per_K": {"300 K": [-34, -33, -24, 30], "600 K": [-40, -39, -27, 47], "900 K": [-38, -38, -28, 45]}, "seebeck_coefficient_with_scattering_by_density_of_states_microvolt_per_K": {"300 K": [2, 4, 17, 6], "600 K": [-19, -17, -4, 26], "900 K": [-44, -43, -31, 29]}, "seebeck_coefficient_by_axis_microvolt_per_K": {"a": {"300 K": [26, 27, 33, 15], "600 K": [60, 60, 61, 26], "900 K": [77, 77, 75, 37]}, "b": {"300 K": [-41, -40, -31, 34], "600 K": [-51, -50, -38, 51], "900 K": [-50, -49, -39, 47]}, "c": {"300 K": [9, 9, 10, 7], "600 K": [39, 39, 39, 15], "900 K": [53, 53, 51, 24]}}, "conductivity_over_relaxation_time_1e18_per_ohm_m_s": {"300 K": [25, 25, 24, 44], "600 K": [31, 31, 30, 43], "900 K": [38, 37, 36, 45]}, "conductivity_over_relaxation_time_by_axis_1e18_per_ohm_m_s": {"a": {"300 K": [4.9, 4.9, 5.2, 13], "600 K": [5.7, 5.7, 6.1, 12], "900 K": [6.2, 6.3, 6.7, 11]}, "b": {"300 K": [66, 66, 61, 110], "600 K": [82, 82, 78, 110], "900 K": [100, 100, 98, 120]}, "c": {"300 K": [4.6, 4.6, 4.6, 8.2], "600 K": [4.7, 4.7, 4.9, 7.5], "900 K": [4.8, 4.8, 5.0, 7.0]}}, "undoped_seebeck_coefficient_microvolt_per_K": {"300 K": -34, "600 K": -40, "900 K": -39}, "undoped_seebeck_coefficient_with_scattering_by_density_of_states_microvolt_per_K": {"300 K": 2, "600 K": -19, "900 K": -44}, "undoped_seebeck_coefficient_by_axis_microvolt_per_K": {"a": {"300 K": 26, "600 K": 60, "900 K": 77}, "b": {"300 K": -41, "600 K": -51, "900 K": -50}, "c": {"300 K": 9, "600 K": 39, "900 K": 53}}, "undoped_conductivity_over_relaxation_time_1e18_per_ohm_m_s": {"300 K": 25, "600 K": 31, "900 K": 38}, "undoped_conductivity_over_relaxation_time_by_axis_1e18_per_ohm_m_s": {"a": {"300 K": 4.9, "600 K": 5.7, "900 K": 6.2}, "b": {"300 K": 66, "600 K": 82, "900 K": 100}, "c": {"300 K": 4.6, "600 K": 4.7, "900 K": 4.8}}, "undoped_carriers_of_each_sign_per_cm3": {"300 K": 1.5e+20, "600 K": 2.3e+20, "900 K": 3.2e+20}, "fermi_level_below_the_valence_band_top_eV": {"300 K": [0.07, 0.07, 0.09, 0.29], "600 K": [0.08, 0.08, 0.1, 0.28], "900 K": [0.09, 0.09, 0.1, 0.28]}, "conductivity_mass_in_electron_masses": {"300 K": [0.31, 0.31, 0.36, 0.64], "600 K": [0.44, 0.44, 0.46, 0.66], "900 K": [0.53, 0.53, 0.54, 0.7]}, "seebeck_mass_in_electron_masses": {"300 K": [0.66, 0.66, 0.62, 1.0], "600 K": [0.77, 0.78, 0.78, 0.91], "900 K": [0.83, 0.83, 0.83, 0.82]}, "highest_power_factor_over_relaxation_time_1e10_W_per_m_K2_s": {"300 K": 4.2, "600 K": 9.6, "900 K": 9.0}, "doping_at_that_power_factor_per_cm3": {"300 K": 9e+20, "600 K": 1e+21, "900 K": 1e+21}, "seebeck_coefficient_at_that_power_factor_microvolt_per_K": {"300 K": 32, "600 K": 47, "900 K": 45}, "overlap_of_these_bands_eV": 0.14}, "ground_state": {"method": "r²SCAN", "program": "dft", "energy_above_hull_meV_per_atom": 62, "magnetic_order": "none"}, "notes_on_the_results": {"notes": ["The undoped crystal's own electrons and holes change the coefficient by 10 μV/K or more up to 10²⁰ per cm³ at 300 K, up to 10²⁰ at 600 K and up to 10²¹ at 900 K, and the second set's often at heavier doping and lower temperature too. Those values, of which some even have their sign reversed, hang on the overlap, and on giving electrons and holes the same relaxation time. r²SCAN can close a real gap.", "The bands have an overlap of 0.14 eV, against an overlap of 0.14 eV without spin–orbit coupling. A narrow gap or an overlap can change much with the method, and these results with it.", "The sums count the calculated bands' states within 1.2 eV of the band edges, with BoltzTraP2's limit on the Fermi function's argument (fd._FD_XMAX) set to 60. For the second set, our script finds the mean squared velocity at each energy in bins of 0.005 meV, on up to eight randomly shifted k-meshes.", "BoltzTraP2 interpolated the bands from 928 k-points that symmetry leaves distinct, and misses further points near the edges by about 4 meV. The crystal's lattice planes lie up to 12.4 Å apart, so each k-point near a band edge was put on a line of 12 across the zone, at right angles to those planes. As a check, the sums were repeated with lines of half as many, and with a Fourier series that is smoother from one line to the next, and on a coarser mesh of the interpolated bands, each time with other random shifts. That changes the given tables of Seebeck coefficients and conductivities by 2% or less, with a coefficient's size taken as at least 86 μV/K and at most 500.", "If the real crystal has a gap, even HSE06 may leave it too narrow or closed, since the structure was relaxed without one, which can move the bonds that set it.", "The undoped values hang on the overlap, and the coefficient above all on the assumption that electrons and holes have the same relaxation time. At 300 K the two sets disagree even in its sign, so the bands alone don't settle it.", "The values without an axis are for grains of all orientations side by side. It can conduct under 5% as well along c as it does at best, so the coefficient there is of little use, and a few carriers of the other sign can set it.", "The highest power factor is sought among the dopings of 10¹⁷ to 10²¹ per cm³ that give the coefficient the carriers' own sign, and leave the Fermi level within 0.5 eV of the overlap. At 600 and 900 K it is still rising at one of those limits. At 300, 600 and 900 K its coefficient is under 100 μV/K in size, so the carriers' own conduction of heat would leave a poor thermoelectric."]}, "run_times": {"this_property": ["r²SCAN+SOC single point with band energies, 5 runs (12 atoms, 216 k-points): from 31 s (bands at 40 k-points) to 1.7 min (bands at 244 k-points) on 16 vCPUs (AMD EPYC), summing to 4.8 min.", "r²SCAN+SOC single point with band energies, 2 runs (12 atoms, 216 k-points, bands at 169 k-points): 74 s to 2.2 min each on 16 vCPUs (Intel Xeon).", "BoltzTraP2, band interpolation and Boltzmann transport, 4 runs (12 atoms, 9 bands): from 27 s to 52 s (both of those: 928 irreducible k-points) on 4 vCPUs (AMD EPYC), summing to 2.8 min.", "Together these used 2.4 vCPU-hours."]}}